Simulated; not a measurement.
{"material": "amorphous Ta₂O₅", "defect": "interstitial Ag", "method": "These results are calculated by density functional theory, in the hybrid HSE06 unless a key names another functional. The film is modelled by 6 periodic cells, with no surface, which were chosen from 8 for a low energy and a wide gap. First the learned potential PET-MAD-S 1.6 quenched them from the melt at about 70 K/ps, with springs to keep hot anions from pairing. r²SCAN then aged each by keeping whichever of over 100 local disturbances lowered it, and r²SCAN+rVV10 relaxed it to zero stress. Plain r²SCAN then relaxed its atoms once more. Each site is a random hollow of a cell. The film only relaxes about the defect, and isn't melted or annealed with it, so an impurity that was there during growth may be bonded otherwise. The search can move the defect by a bond or more, and to another place at each charge. Our plane-wave PAW DFT code relaxed each charge at fixed volume and spin, first in r²SCAN (500 eV) from distorted starts and from the neighbouring charges' structures, and then in HSE06 (450 eV) from the best of those, and at some sites also from the bond that two holes make in the cell with nothing added, at Γ. Spin–orbit coupling and zero-point motion are left out. Charged cells have Kumagai and Oba's correction, and vertical levels that of Gake et al., both in our own code, with the film's dielectric constants from perturbation theory in r²SCAN, at Γ in one to three of its cells. A carrier that is trapped away from the defect gets a point charge of its own, even in a neutral cell. Where such a neutral has one pair and no spin, the defect's point charge is shifted by the dipole of the ions' moves. With a distant carrier the correction is rough, and can be off by more than the error stated below.", "known_error": "In our tests, mostly on vacancies, H and main-group guests in oxides and nitrides, a site's thermodynamic level in HSE06 moved by 0.05 eV in VASP at the same structures (root mean square), by 0.2 in a cell four times as large, and by 0.2 with 60% more starts, which moved a mean of six sites by 0.1. Most hardly moved, and a few by 1 eV or more. Those starts moved HSE06's vertical levels by 0.4 eV, and formation energies in both HSE06 and r²SCAN by 0.2, apart from two sites in Si₃N₄. Where we compared them, HSE06's gaps of such cells lay from about 1.5 eV under measured ones (SiO₂ and AlN) to about 1 over (Nb₂O₅), so whether a level near an edge is in a real film's gap isn't settled.", "check_against_measurements": "In HSE06, eleven vertical levels in amorphous oxides were 0.9 eV from measured absorption, photoemission and detrapping energies (root mean square), which misses our bar of 0.6, though an absorption also has the attraction that these leave out. The error in a change was 1.2 eV, against 2.1 for predicting none. HSE06's thermodynamic levels in two silicate glasses failed against redox potentials in melts: under 80% of pairs were in order, and changes were worse than predicting none. A melt compensates each charge and these cells don't, and the errors follow the defect's charge, by about 1 eV for each unit.", "definitions": "A level is the Fermi level at which two relaxed charges are equal in energy, whatever barrier lies between them. A vertical level keeps the atoms of its first charge, and has no attraction between electron and hole. Each method's edges are its own highest filled and lowest empty levels of the same cell with nothing added. They can be tail states, and they and the film's own traps can lie on the miscoordinated atoms that a fast quench leaves. U is the level at which a charge gains an electron less that at which it loses one. It is given only at sites where every carrier is on or beside the defect, and the spin on the Ag changes in both steps with no bond between anions made or broken, so its mean needn't be the difference of the mean levels. A carrier counts as spread if under about half of it lies in a sphere of 15 atoms' volume. So small a cell can't hold a shallow, hydrogen-like state. A state with no unpaired electron is spin-restricted. Each method has its own state of each charge, which is the lowest that it found before any correction, except that one with a spread carrier has to be 0.7 eV lower to count, and one with a carrier trapped elsewhere 0.5 eV. Charges that weren't tried can be lower, as the film itself can trap further carriers. A bond is any contact within 0.45 Å of the covalent radii's sum that no third atom bridges at over 80°. But two cations, or two anions, that have two N or O neighbours in common count as bonded only if they share a filled orbital near the gap. Formation energies have the Fermi level at the method's own valence edge, and exchange atoms with fcc Ag. They leave out what the glass itself gained, where undoing the defect shows a gain. If the Ag held all the change, its formal valence would be the charge. An atom's spin or share is that in its Voronoi cell. Where a state lists contacts between the film's cations, two that have an N or O neighbour in common appear only if they share a filled orbital near the gap. A real bond can be missing from that list.", "charges_tried": ["+3", "+2", "+1", "0", "−1"], "site": "1 of 6", "place_angstrom": [-0.24, 5.66, 8.77], "the_host_cells_atoms_by_number_of_bonds_in_r2scan": {"O": {"2": 53, "3": 22}, "Ta": {"5": 9, "6": 20, "7": 1}}, "structure_before_relaxing_made_from_the_r2scan_host": {"lattice_angstrom": [[11.413, -0.349, -0.217], [-0.349, 11.32, 0.13], [-0.217, 0.13, 11.125]], "positions_angstrom": {"O1": [8.39, 8.03, 9.64], "O2": [5.21, 3.06, 1.51], "O3": [7.69, 10.3, 8.72], "O4": [4.25, 1.83, 8.13], "O5": [6.27, 1.08, 4.28], "O6": [5.85, 6.81, 9.1], "O7": [4.13, 5.44, 6.31], "O8": [10.69, 1.02, 4.06], "O9": [8.63, 0.53, 6.04], "O10": [5.92, 9.08, 10.5], "O11": [3.2, 9.25, 10.87], "O12": [-0.06, 3.34, 7.17], "O13": [9.57, 10.36, 0.02], "O14": [6.86, 10.73, 1.04], "O15": [0.57, 10.47, 2.25], "O16": [1.5, 1.7, 1.94], "O17": [8.65, 8.27, 1.44], "O18": [6.28, 3.87, 9.94], "O19": [6.14, 5.51, 0.68], "O20": [3.11, 7.39, 8.04], "O21": [9.28, 5.94, 2.8], "O22": [1.87, -0.03, 10.65], "O23": [9.98, 3.54, 9.46], "O24": [7.25, 4.32, 3.04], "O25": [9.88, 3.52, 2.8], "O26": [8.43, 2.85, 4.96], "O27": [3.79, 1.83, 3.54], "O28": [4.26, 0.06, 5.82], "O29": [0.79, 9.4, 8.11], "O30": [2.76, 4.32, 2.14], "O31": [4.85, 0.27, 10.2], "O32": [7.99, 2.65, 7.74], "O33": [5.07, 8.6, 1.82], "O34": [8.62, 4.3, 0.26], "O35": [10.56, 4.83, 5.13], "O36": [10.38, 7.06, 7.51], "O37": [-0.1, 9.56, 10.89], "O38": [4.64, -0.11, 1.82], "O39": [7.36, 7.9, 7.12], "O40": [9.51, 7.58, 5.26], "O41": [2.03, 5.76, 4.74], "O42": [10.84, 8.05, 3.03], "O43": [1.51, 5.67, 7.2], "O44": [3.31, 2.27, -0.01], "O45": [3.38, 6.04, 10.67], "O46": [-0.06, 10.22, 5.11], "O47": [5.37, 9.81, 4.08], "O48": [7.79, 2.05, 1.37], "O49": [1.08, 4.5, 9.56], "O50": [0.58, 5.94, 2.25], "O51": [5.66, 3.14, 6.14], "O52": [4.26, 6.37, 3.05], "O53": [8.23, 5.36, 8.29], "O54": [10.3, 0.76, 1.53], "O55": [6.51, 0.71, 7.27], "O56": [1.75, 1.97, 8.68], "O57": [1.31, 8.18, 5.63], "O58": [0.87, 3.44, 4.14], "O59": [4.16, 7.89, 5.22], "O60": [0.0, 1.75, 10.65], "O61": [-0.08, 3.71, 1.16], "O62": [7.08, 7.5, 3.71], "O63": [2.76, 10.75, 8.67], "O64": [1.24, 7.51, 9.92], "O65": [10.34, 6.47, 0.13], "O66": [8.16, 1.45, 9.95], "O67": [2.15, 7.98, 2.87], "O68": [8.76, 9.84, 3.85], "O69": [7.89, 5.47, 5.55], "O70": [9.85, 9.88, 6.76], "O71": [5.2, 9.53, 7.87], "O72": [10.32, 0.97, 8.2], "O73": [2.59, 10.44, 4.03], "O74": [3.85, 4.58, 8.75], "O75": [2.52, 3.27, 6.22], "Ta76": [1.1, 9.34, 3.69], "Ta77": [3.37, 2.61, 1.91], "Ta78": [4.61, 0.02, 3.74], "Ta79": [1.64, 9.44, 9.86], "Ta80": [-0.04, 2.52, 2.77], "Ta81": [3.16, 1.22, 9.7], "Ta82": [8.88, 4.51, 4.22], "Ta83": [5.29, 7.96, 3.55], "Ta84": [5.01, 10.03, 0.52], "Ta85": [5.13, 5.49, 10.12], "Ta86": [-0.27, 8.85, 6.7], "Ta87": [9.63, 10.88, 5.09], "Ta88": [9.72, 8.22, -0.1], "Ta89": [4.08, 3.7, 7.03], "Ta90": [6.92, 3.82, 1.33], "Ta91": [2.92, 6.97, 6.23], "Ta92": [0.11, 2.85, 9.08], "Ta93": [0.8, 4.33, 5.88], "Ta94": [10.36, 4.92, 1.32], "Ta95": [4.39, 11.24, 7.65], "Ta96": [8.16, 3.8, 9.28], "Ta97": [2.38, 6.06, 2.94], "Ta98": [8.63, 6.63, 6.84], "Ta99": [8.56, 0.57, 0.56], "Ta100": [8.53, 0.69, 8.09], "Ta101": [6.61, 8.67, 8.83], "Ta102": [0.32, 0.05, 0.55], "Ta103": [9.0, 7.9, 3.32], "Ta104": [2.12, 6.02, 9.21], "Ta105": [7.01, 1.89, 5.72], "Ag106": [-0.24, 5.66, 8.77]}}, "gap_in_hse06_ev": 4.85, "gap_in_r2scan_ev": 3.75, "levels": [{"charges": "+3/+2", "above_valence_edge_in_hse06_ev": 1.82, "below_conduction_edge_in_hse06_ev": 3.03, "above_valence_edge_in_r2scan_ev": 0.74, "notes_on_hse06": ["Here a carrier lies mainly on the film's atoms beyond the defect's first neighbours at charge +3, in a trap that the film has anyway or that the defect made."]}, {"charges": "+2/+1", "above_valence_edge_in_hse06_ev": 0.92, "below_conduction_edge_in_hse06_ev": 3.94, "above_valence_edge_in_r2scan_ev": 0.38}, {"charges": "+1/0", "above_valence_edge_in_hse06_ev": 4.46, "below_conduction_edge_in_hse06_ev": 0.39, "above_valence_edge_in_r2scan_ev": 3.61, "notes_on_hse06": ["Here a carrier lies mainly on the film's atoms beyond the defect's first neighbours at charge 0, in a trap that the film has anyway or that the defect made."]}, {"charges": "0/−1", "above_valence_edge_in_hse06_ev": 4.6, "below_conduction_edge_in_hse06_ev": 0.26, "above_valence_edge_in_r2scan_ev": 3.82, "notes_on_hse06": ["Here a carrier lies mainly on the film's atoms beyond the defect's first neighbours at charge 0 and −1, in a trap that the film has anyway or that the defect made."]}, {"charges": "+3/+1", "above_valence_edge_in_hse06_ev": 1.37, "below_conduction_edge_in_hse06_ev": 3.48, "above_valence_edge_in_r2scan_ev": 0.56, "notes_on_hse06": ["Here a carrier lies mainly on the film's atoms beyond the defect's first neighbours at charge +3, in a trap that the film has anyway or that the defect made."]}], "vertical_levels": [{"from_charge": "+2", "to_charge": "+1", "above_valence_edge_in_hse06_ev": 2.24, "below_conduction_edge_in_hse06_ev": 2.62}, {"from_charge": "+1", "to_charge": "+2", "above_valence_edge_in_hse06_ev": -0.21, "below_conduction_edge_in_hse06_ev": 5.06, "notes_on_hse06": ["Here it lies within the valence band."]}], "states_in_hse06": [{"charge": "+3", "unpaired_electrons": 0, "carriers": "some trapped elsewhere in the film", "lowest_of_the_charges_tried_at_fermi_levels": "below 1.37 eV", "formation_energy_in_r2scan_ev": -2.41, "correction_included_in_hse06_ev": 1.31, "bonds_of_the_added_Ag": "O at 2.27, O at 2.31, O at 2.43, O at 2.47, O at 2.50 Å", "new_bonds_between_anions": ["O50–O61 at 1.45 Å"], "trapped_pairs": [{"what": "two holes, in a new bond", "mainly_on": [{"atom": "O50", "from_the_added_atom_angstrom": 3.7, "bonds": "O at 1.45, Ta at 2.04, Ta at 2.15 Å"}, {"atom": "O61", "from_the_added_atom_angstrom": 3.5, "bonds": "O at 1.45, Ta at 2.05, Ta at 2.40 Å"}]}], "other_minima": [{"uncorrected_energy_over_this_in_hse06_ev": 0.99, "unpaired_electrons": 2}, {"uncorrected_energy_over_this_in_hse06_ev": 1.32, "unpaired_electrons": 0, "carriers": "on or beside the defect"}], "unpaired_electrons_tried_in_either_method": [0, 2], "starts": {"HSE06": 3, "r²SCAN": 19}, "largest_force_ev_per_angstrom": 0.04, "relaxed_positions_of_atoms_that_moved_over_0.15_angstrom": {"O2": [5.21, 2.94, 1.67], "O17": [8.59, 8.4, 1.49], "O27": [3.65, 1.67, 3.59], "O30": [2.86, 4.21, 2.2], "O48": [7.83, 2.14, 1.26], "O50": [0.66, 5.47, 1.93], "O61": [0.31, 4.21, 1.29], "O65": [10.37, 6.68, 0.35], "O67": [1.87, 7.74, 2.71], "O73": [2.68, 10.13, 3.9], "Ta80": [-0.06, 2.49, 2.92], "Ta88": [9.67, 8.44, -0.03], "Ta94": [10.08, 5.07, 1.32], "Ta97": [2.51, 5.98, 2.91], "Ag106": [-0.75, 6.25, 9.63]}}, {"charge": "+2", "unpaired_electrons": 1, "carriers": "on or beside the defect", "formation_energy_in_r2scan_ev": -1.67, "correction_included_in_hse06_ev": 0.78, "bonds_of_the_added_Ag": "O at 2.14, O at 2.15, O at 2.19, O at 2.21, O at 2.50 Å", "atoms_with_most_spin": [{"atom": "Ag106", "spin": 0.45}, {"atom": "O49", "spin": 0.24, "from_the_added_atom_angstrom": 2.2, "bonds": "Ta at 1.94, Ta at 2.12, Ag at 2.15 Å"}, {"atom": "O23", "spin": 0.14, "from_the_added_atom_angstrom": 2.1, "bonds": "Ta at 1.94, Ta at 2.02, Ag at 2.14 Å"}, {"atom": "O64", "spin": 0.12, "from_the_added_atom_angstrom": 2.2, "bonds": "Ta at 1.92, Ta at 2.09, Ag at 2.21 Å"}], "other_minima": [{"uncorrected_energy_over_this_in_hse06_ev": 2.41, "unpaired_electrons": 1, "carriers": "some trapped elsewhere in the film"}], "unpaired_electrons_tried_in_either_method": [1], "starts": {"HSE06": 2, "r²SCAN": 13}, "largest_force_ev_per_angstrom": 0.022, "relaxed_positions_of_atoms_that_moved_over_0.15_angstrom": {"O23": [10.09, 3.73, 9.37], "O66": [8.26, 1.56, 9.96], "Ta104": [2.34, 6.01, 9.12], "Ag106": [-0.41, 6.01, 9.79]}}, {"charge": "+1", "unpaired_electrons": 0, "carriers": "on or beside the defect", "lowest_of_the_charges_tried_at_fermi_levels": "above 1.37 eV and below 4.46 eV", "formation_energy_in_r2scan_ev": -1.29, "correction_included_in_hse06_ev": 0.33, "bonds_of_the_added_Ag": "O at 2.26, O at 2.26, O at 2.39, O at 2.45, O at 2.50 Å", "unpaired_electrons_tried_in_either_method": [0, 2], "starts": {"HSE06": 1, "r²SCAN": 10}, "largest_force_ev_per_angstrom": 0.031, "relaxed_positions_of_atoms_that_moved_over_0.15_angstrom": {"O65": [10.29, 6.54, 0.25], "Ag106": [-0.7, 6.2, 9.59]}}, {"charge": "0", "unpaired_electrons": 1, "carriers": "some trapped elsewhere in the film", "lowest_of_the_charges_tried_at_fermi_levels": "above 4.46 eV and below 4.60 eV", "formation_energy_in_r2scan_ev": 2.32, "correction_included_in_hse06_ev": 0.04, "bonds_of_the_added_Ag": "O at 2.22, O at 2.23, O at 2.38, O at 2.44, O at 2.48 Å", "atoms_with_most_spin": [{"atom": "Ta103", "spin": 0.34, "from_the_added_atom_angstrom": 6.0, "bonds": "O at 1.88, O at 2.00, O at 2.00, O at 2.05, O at 2.06, O at 2.07 Å"}, {"atom": "Ta82", "spin": 0.21, "from_the_added_atom_angstrom": 5.6, "bonds": "O at 1.92, O at 1.93, O at 1.94, O at 2.02, O at 2.04, O at 2.04 Å"}], "unpaired_electrons_tried_in_either_method": [1], "starts": {"HSE06": 2, "r²SCAN": 12}, "largest_force_ev_per_angstrom": 0.034, "relaxed_positions_of_atoms_that_moved_over_0.15_angstrom": {"Ag106": [-0.65, 6.14, 9.55]}}, {"charge": "−1", "unpaired_electrons": 0, "carriers": "some trapped elsewhere in the film", "lowest_of_the_charges_tried_at_fermi_levels": "above 4.60 eV", "formation_energy_in_r2scan_ev": 6.14, "correction_included_in_hse06_ev": -0.11, "bonds_of_the_added_Ag": "O at 2.19, O at 2.22, O at 2.37, O at 2.39, O at 2.50 Å", "trapped_pairs": [{"what": "a pair of electrons", "mainly_on": [{"atom": "Ta103", "share": 0.29, "from_the_added_atom_angstrom": 6.0, "bonds": "O at 1.90, O at 2.01, O at 2.03, O at 2.05, O at 2.08, O at 2.17 Å"}, {"atom": "Ta82", "share": 0.26, "from_the_added_atom_angstrom": 5.6, "bonds": "O at 1.94, O at 1.99, O at 1.99, O at 2.01, O at 2.04, O at 2.09 Å"}]}], "unpaired_electrons_tried_in_either_method": [0], "starts": {"HSE06": 2, "r²SCAN": 13}, "largest_force_ev_per_angstrom": 0.023, "relaxed_positions_of_atoms_that_moved_over_0.15_angstrom": {"O21": [9.38, 5.89, 2.52], "O26": [8.32, 3.07, 4.96], "O39": [7.21, 7.91, 7.15], "O40": [9.54, 7.61, 5.45], "O42": [10.87, 7.95, 3.24], "O50": [0.69, 5.9, 2.02], "O64": [1.41, 7.5, 9.91], "O68": [8.77, 9.74, 3.97], "Ta82": [8.95, 4.78, 4.12], "Ta94": [10.42, 4.85, 1.18], "Ta103": [9.0, 7.65, 3.44], "Ag106": [-0.61, 6.09, 9.49]}}]}